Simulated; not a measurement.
{"formula": "Ba3Sr4Sn4", "space_group": "Immm", "property": "effective masses", "method": {"name": "r²SCAN without spin–orbit coupling or phonons, as the bare bands' conductivity masses, averaged over each edge's carriers at 300 K", "program": "The DFT code and BoltzTraP2 26.3.1", "known_error": "In our tests against HSE06 with spin–orbit coupling, r²SCAN's mean masses were 8% off for the electrons of 12 semiconductors and 13% off for the holes of nine, which were mostly too light."}, "notes": ["A carrier's mass is the harmonic mean over directions.", "The distance to the next band is the least at one k-point, among the states within 0.1 eV of the edge.", "Coordinates of k are in the reciprocal axes of the conventional cell."], "caution": "The crystal's structure or ground state is in some doubt; see the notes after the results.", "structure": {"cell": {"a": 5.522, "b": 8.72, "c": 18.664}, "sites": [["Ba", "2a", 0, 0, 0], ["Ba", "4j", 0.5, 0, 0.3961], ["Sr", "8l", 0, 0.2856, 0.3262], ["Sn", "4h", 0, 0.1749, 0.5], ["Sn", "4i", 0, 0, 0.2065]], "relaxed_in": "r²SCAN", "starting_structure": "a calculated one from the Alexandria database"}, "values": {"electron_mass_mₑ": 0.45, "electron_masses_by_direction_mₑ": {"along b": 0.23, "along a": 0.62, "along c": 1.3}, "electron_density_of_states_mass_mₑ": 1.1, "effective_density_of_conduction_states_at_300_K_per_cm3": 2.7e+19, "conduction_bottom_at": "zone-boundary point k = (0, 0, 1)", "distance_to_the_next_conduction_band_eV": 0.59, "hole_mass_mₑ": 1.3, "hole_masses_by_direction_mₑ": {"along c": 0.73, "along a": 1.6, "along b": 3.0}, "hole_density_of_states_mass_mₑ": 1.4, "effective_density_of_valence_states_at_300_K_per_cm3": 4.3e+19, "valence_top_at": "Γ", "distance_to_the_next_valence_band_eV": 0.13}, "ground_state": {"method": "r²SCAN", "program": "dft", "energy_above_hull_meV_per_atom": 47, "magnetic_order": "none"}, "notes_on_the_results": {"notes": ["The remaining notes are on the crystal's structure and ground state.", "In r²SCAN, a gap as narrow as this crystal's is often half the real one, or less."]}, "run_times": {"this_property": ["r²SCAN single point with band energies (11 atoms, 48 k-points, bands at 30 k-points): 19 s on 4 vCPUs (AMD EPYC).", "r²SCAN single point with band energies, 5 runs (11 atoms, 48 k-points): from 19 s (bands at 260 k-points) to 28 s (bands at 320 k-points) on 16 vCPUs (AMD EPYC), summing to 2.0 min.", "BoltzTraP2, band interpolation and Boltzmann transport (11 atoms, 3 bands, 667 irreducible k-points): 11 s on 4 vCPUs (AMD EPYC).", "Together these used 33 vCPU-minutes."]}}